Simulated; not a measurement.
{"material": "Ag(111) on BaWO₄(001) (scheelite structure)", "family": "metal films on oxides and halides", "design": {"metal": "Ag(111)", "substrate": "BaWO4(001)"}, "interface": "Ag(111) on BaWO₄(001) (scheelite structure)", "metal_structure": "fcc", "model": "A clean film on a clean face, at 0 K. It is strained to a common cell with at least six of its atoms to a layer, and never to a smaller one or a multiple of that, even where the two lattices match, so it usually meets the face at many different sites. The work of adhesion is the work to part them, or twice the metal's surface energy if that is less. The contact angle follows from it by the Young–Dupré equation.", "method": "r²SCAN+rVV10 with PAW at 450 eV, in the DFT code. The learned potential PET-MAD searched for the face's reconstruction and the film's placing, and DFT relaxed the lowest that it found, with the ceramic's lower half held and the film's outer layers rigid. There is no dipole correction. Each material's crystal and surface energy, and an insulator's band edges, were calculated once beforehand, and aren't among this design's timed runs.", "check_against_measurements": {"summary": "The work of adhesion was compared with published wetting, mostly read at second hand (Harding 1970, Ogino 1973, Li 1992, Gladkikh 2015, and others). Nearly all is of liquid drops, whose works were divided by 0.78, the median ratio of the liquids' measured tensions to the calculated surface energies. On 46 pairs, changes were 0.73 J/m² off, against 0.84 for predicting none, but changes of substrate alone were no better than predicting none, and Fe, Co and Ni on silica came out about 1 J/m² too low. So the least change is supported only for a change of metal. A single contact angle, fitted to all pairs, does better, at 0.60. Pairs that reacted in the laboratory were left out, though some are allowed here, such as Ti on MgO. The angle was not scored, and the height and the barrier are unchecked. Three pairs that were found later, on Y₂O₃ and BaTiO₃, were missed by 0.4 to 0.6 J/m², and leave those figures nearly as they are. Only 16 of the listed crystals were compared, so the rest are unchecked, as are films of Sb, Bi and compounds.", "properties": {"work of adhesion": {"bar": "missed, with an error in a change of 0.73 J/m² where at most 0.45 was allowed, and 73% of signs right where 80% were needed", "least_change_taken_as_resolved": "0.8 J/m²"}}, "failed": {"a work of adhesion's change between two substrates": "an error in a change of 0.68 J/m², against a bar of 0.45 and 0.60 for predicting no change"}}, "warnings": ["There is no Hubbard U, and no spin unless the metal is a magnet, so electrons that pass to the oxide's cations are poorly described."], "work_of_adhesion_J_per_m2": 0.49, "work_to_part_J_per_m2": 0.49, "work_to_part_before_sides_relax_J_per_m2": 0.52, "work_to_part_by_PET_MAD_J_per_m2": 0.29, "given_back_as_sides_relax_J_per_m2": {"film": 0.01, "ceramic": 0.01}, "contact_angle_degrees": 127, "metal_surface_energy_J_per_m2": 1.24, "ceramic_surface_energy_mean_of_both_faces_J_per_m2": 0.58, "first_layer_above_highest_ceramic_atom_angstrom": 2.55, "first_layer_to_nearest_ceramic_atom": {"Ag–O": {"least_angstrom": 2.54, "mean_angstrom": 3.17, "film_atoms": 13, "film_atoms_near_the_least": 6, "near_means_within_angstrom": 0.35}, "Ag–Ba": {"least_angstrom": 3.71, "mean_angstrom": 4.1, "film_atoms": 13, "film_atoms_near_the_least": 8, "near_means_within_angstrom": 0.35}, "Ag–W": {"least_angstrom": 3.68, "mean_angstrom": 4.27, "film_atoms": 13, "film_atoms_near_the_least": 4, "near_means_within_angstrom": 0.35}}, "in_the_top_angstrom_of_a_cell_of_the_bare_face": "2 O and 1 Ba", "area_angstrom2": 94.6, "film_principal_strains": [0.0655, -0.0506], "angle_as_laid_between_film_shortest_in_plane_bond_and_face_shortest_repeat_degrees": 8.1, "k_mesh": [4, 2, 1], "electron_barrier_with_HSE06_edges_eV": 2.13, "ceramic_HSE06_gap_on_its_mesh_eV": 6.33, "barrier_range_over_the_middle_atoms_eV": 0.18, "barrier_definition": "The bulk's HSE06 conduction edge, lined up on the electrostatic potential at the slab's middle atoms, less the slab's r²SCAN+rVV10 Fermi level. The range is the span of those atoms' line-ups. That span is between single sites of a thin, relaxed slab, and isn't the mean's error. In 173 test designs the innermost atoms alone moved the mean by at most about 0.25 eV.", "bulk_HSE06_and_r2SCAN_edges_seconds_on_16_CPUs": 168, "crystals": ["BaWO₄ is indexed in I41/a, with a = 5.615 Å, c = 12.570 Å, as DFT relaxed it. It started from the Materials Project's entry mp-19048, which PET-MAD relaxed first."], "structure_relaxed_by_PET_MAD": {"cell_angstrom": [[5.615, 5.615, 0.0], [-11.23, 5.615, 0.0], [0.0, 0.0, 31.938]], "elements": ["O", "O", "O", "O", "O", "O", "Ba", "Ba", "Ba", "W", "W", "W", "O", "O", "O", "O", "O", "O", "O", "O", "O", "O", "O", "O", "Ba", "Ba", "Ba", "W", "W", "W", "O", "O", "O", "O", "O", "O", "O", "O", "O", "O", "O", "O", "Ba", "Ba", "Ba", "W", "W", "W", "O", "O", "O", "O", "O", "O", "O", "O", "O", "O", "O", "O", "Ba", "Ba", "Ba", "W", "W", "W", "O", "O", "O", "O", "O", "O", "Ag", "Ag", "Ag", "Ag", "Ag", "Ag", "Ag", "Ag", "Ag", "Ag", "Ag", "Ag", "Ag", "Ag", "Ag", "Ag", "Ag", "Ag", "Ag", "Ag", "Ag", "Ag", "Ag", "Ag", "Ag", "Ag", "Ag", "Ag", "Ag", "Ag", "Ag", "Ag", "Ag", "Ag", "Ag", "Ag", "Ag", "Ag", "Ag", "Ag", "Ag", "Ag", "Ag", "Ag", "Ag", "Ag", "Ag", "Ag", "Ag", "Ag", "Ag", "Ag"], "positions_angstrom": [[-0.798, 7.224, 5.5], [-6.413, 7.224, 5.5], [-0.798, 1.609, 5.5], [-4.819, 9.631, 5.501], [0.796, 4.017, 5.501], [-4.819, 4.017, 5.501], [-2.804, 5.615, 6.404], [-8.418, 5.615, 6.404], [2.811, 5.615, 6.404], [-5.612, 8.425, 6.517], [0.002, 2.81, 6.517], [-5.612, 2.81, 6.517], [-6.909, 3.636, 7.463], [-6.909, 9.251, 7.463], [-1.294, 3.636, 7.463], [-4.311, 7.596, 7.453], [1.304, 1.982, 7.453], [1.304, 7.596, 7.453], [-1.289, 6.356, 8.534], [-6.904, 6.356, 8.534], [-1.289, 0.741, 8.534], [-4.32, 10.49, 8.536], [1.295, 4.875, 8.536], [-4.32, 4.875, 8.536], [-2.807, 8.421, 9.549], [-8.422, 8.421, 9.549], [-2.807, 2.806, 9.549], [-5.613, 5.614, 9.524], [-11.228, 5.614, 9.524], [0.001, 5.614, 9.524], [-4.896, 6.906, 10.527], [0.719, 1.291, 10.527], [0.719, 6.906, 10.527], [-6.333, 4.324, 10.527], [-6.333, 9.938, 10.527], [-0.719, 4.324, 10.527], [-3.519, 9.944, 11.759], [2.117, 4.333, 11.807], [-3.525, 4.325, 11.801], [-2.115, 6.896, 11.809], [-7.701, 6.901, 11.762], [-2.088, 1.29, 11.807], [-5.607, 8.42, 12.669], [0.013, 2.817, 12.676], [-0.006, 8.404, 12.676], [-2.817, 5.605, 12.808], [-8.415, 5.613, 12.753], [2.825, 5.618, 12.81], [-4.108, 6.343, 13.809], [-9.702, 6.354, 13.753], [1.526, 6.358, 13.801], [-7.13, 4.866, 13.752], [4.116, 4.873, 13.808], [-1.518, 4.858, 13.793], [-4.15, 9.155, 14.887], [1.519, 3.584, 14.907], [-4.136, 3.556, 14.885], [-1.509, 7.622, 14.893], [-7.065, 7.672, 14.869], [-1.477, 2.035, 14.875], [-5.688, 5.557, 15.887], [-11.14, 5.654, 15.884], [-0.001, 5.599, 15.901], [-2.867, 8.329, 15.822], [2.888, 2.874, 15.819], [-2.806, 2.789, 15.808], [-7.768, 3.948, 16.886], [3.638, 4.14, 16.822], [-2.074, 4.033, 16.846], [-3.608, 7.056, 16.821], [-9.036, 7.241, 16.878], [2.083, 7.151, 16.841], [-4.385, 10.933, 19.424], [0.011, 13.998, 19.362], [-1.228, 11.452, 19.443], [-6.086, 13.091, 19.388], [-7.38, 10.492, 19.304], [-3.089, 13.494, 19.35], [-9.096, 12.674, 19.313], [-4.788, 15.687, 19.415], [-10.757, 14.898, 19.396], [-12.05, 12.302, 19.421], [-7.74, 15.32, 19.315], [-13.76, 14.497, 19.365], [-9.459, 17.498, 19.32], [-2.917, 11.82, 21.737], [-4.198, 9.241, 21.731], [0.15, 12.279, 21.752], [-4.646, 13.971, 21.738], [-5.985, 11.371, 21.736], [-1.643, 14.393, 21.692], [-7.683, 13.564, 21.697], [-8.947, 10.966, 21.706], [-9.346, 15.754, 21.701], [-10.644, 13.142, 21.742], [-6.379, 16.147, 21.743], [-12.395, 15.291, 21.751], [-13.694, 12.723, 21.715], [-1.499, 12.687, 24.085], [-2.794, 10.095, 24.085], [-4.09, 7.504, 24.085], [-3.226, 14.846, 24.085], [-4.522, 12.255, 24.085], [-5.818, 9.663, 24.085], [-6.25, 14.414, 24.085], [-7.546, 11.823, 24.085], [-7.977, 16.574, 24.085], [-9.273, 13.982, 24.085], [-10.569, 11.391, 24.085], [-11.001, 16.142, 24.085], [-12.296, 13.551, 24.085], [-4.378, 10.671, 26.438], [-0.059, 13.694, 26.438], [-1.355, 11.103, 26.438], [-6.106, 12.831, 26.438], [-7.401, 10.239, 26.438], [-3.082, 13.263, 26.438], [-9.129, 12.399, 26.438], [-4.81, 15.422, 26.438], [-10.857, 14.558, 26.438], [-12.152, 11.967, 26.438], [-7.833, 14.99, 26.438], [-13.88, 14.126, 26.438], [-9.561, 17.15, 26.438]]}, "structure_relaxed_by_DFT": {"cell_angstrom": [[5.615, 5.615, 0.0], [-11.23, 5.615, 0.0], [0.0, 0.0, 31.938]], "elements": ["O", "O", "O", "O", "O", "O", "Ba", "Ba", "Ba", "W", "W", "W", "O", "O", "O", "O", "O", "O", "O", "O", "O", "O", "O", "O", "Ba", "Ba", "Ba", "W", "W", "W", "O", "O", "O", "O", "O", "O", "O", "O", "O", "O", "O", "O", "Ba", "Ba", "Ba", "W", "W", "W", "O", "O", "O", "O", "O", "O", "O", "O", "O", "O", "O", "O", "Ba", "Ba", "Ba", "W", "W", "W", "O", "O", "O", "O", "O", "O", "Ag", "Ag", "Ag", "Ag", "Ag", "Ag", "Ag", "Ag", "Ag", "Ag", "Ag", "Ag", "Ag", "Ag", "Ag", "Ag", "Ag", "Ag", "Ag", "Ag", "Ag", "Ag", "Ag", "Ag", "Ag", "Ag", "Ag", "Ag", "Ag", "Ag", "Ag", "Ag", "Ag", "Ag", "Ag", "Ag", "Ag", "Ag", "Ag", "Ag", "Ag", "Ag", "Ag", "Ag", "Ag", "Ag", "Ag", "Ag", "Ag", "Ag", "Ag", "Ag"], "positions_angstrom": [[-0.798, 7.224, 5.5], [-6.413, 7.224, 5.5], [-0.798, 1.609, 5.5], [-4.819, 9.631, 5.501], [0.796, 4.017, 5.501], [-4.819, 4.017, 5.501], [-2.804, 5.615, 6.404], [-8.418, 5.615, 6.404], [2.811, 5.615, 6.404], [-5.612, 8.425, 6.517], [0.002, 2.81, 6.517], [-5.612, 2.81, 6.517], [-6.909, 3.636, 7.463], [-6.909, 9.251, 7.463], [-1.294, 3.636, 7.463], [-4.311, 7.596, 7.453], [1.304, 1.982, 7.453], [1.304, 7.596, 7.453], [-1.289, 6.356, 8.534], [-6.904, 6.356, 8.534], [-1.289, 0.741, 8.534], [-4.32, 10.49, 8.536], [1.295, 4.875, 8.536], [-4.32, 4.875, 8.536], [-2.807, 8.421, 9.549], [-8.422, 8.421, 9.549], [-2.807, 2.806, 9.549], [-5.613, 5.614, 9.524], [-11.228, 5.614, 9.524], [0.001, 5.614, 9.524], [-4.896, 6.906, 10.527], [0.719, 1.291, 10.527], [0.719, 6.906, 10.527], [-6.333, 4.324, 10.527], [-6.333, 9.938, 10.527], [-0.719, 4.324, 10.527], [-3.524, 9.955, 11.72], [2.105, 4.343, 11.754], [-3.526, 4.336, 11.75], [-2.101, 6.883, 11.752], [-7.7, 6.886, 11.717], [-2.085, 1.274, 11.751], [-5.61, 8.421, 12.673], [0.009, 2.816, 12.685], [-0.004, 8.409, 12.685], [-2.813, 5.608, 12.773], [-8.418, 5.613, 12.734], [2.819, 5.617, 12.774], [-4.104, 6.356, 13.761], [-9.703, 6.364, 13.725], [1.526, 6.367, 13.76], [-7.132, 4.861, 13.724], [4.11, 4.866, 13.761], [-1.519, 4.856, 13.756], [-4.136, 9.2, 14.788], [1.522, 3.618, 14.812], [-4.123, 3.596, 14.802], [-1.516, 7.602, 14.805], [-7.085, 7.636, 14.778], [-1.488, 2.006, 14.794], [-5.684, 5.566, 15.9], [-11.15, 5.659, 15.899], [0.001, 5.61, 15.914], [-2.864, 8.351, 15.731], [2.878, 2.869, 15.728], [-2.804, 2.799, 15.728], [-7.758, 3.949, 16.802], [3.652, 4.111, 16.732], [-2.055, 4.019, 16.773], [-3.631, 7.105, 16.734], [-9.062, 7.266, 16.801], [2.066, 7.188, 16.772], [-4.357, 10.941, 19.399], [0.017, 13.995, 19.349], [-1.233, 11.44, 19.411], [-6.058, 13.103, 19.367], [-7.344, 10.513, 19.304], [-3.066, 13.511, 19.345], [-9.087, 12.674, 19.303], [-4.767, 15.698, 19.394], [-10.762, 14.884, 19.372], [-12.053, 12.292, 19.399], [-7.73, 15.316, 19.308], [-13.761, 14.48, 19.359], [-9.473, 17.476, 19.31], [-2.906, 11.814, 21.692], [-4.193, 9.234, 21.688], [0.15, 12.271, 21.702], [-4.637, 13.971, 21.695], [-5.963, 11.377, 21.694], [-1.627, 14.397, 21.661], [-7.676, 13.555, 21.655], [-8.939, 10.959, 21.67], [-9.352, 15.734, 21.665], [-10.647, 13.13, 21.696], [-6.372, 16.139, 21.7], [-12.391, 15.281, 21.705], [-13.698, 12.702, 21.673], [-1.511, 12.691, 24.001], [-2.807, 10.1, 24.001], [-4.102, 7.508, 24.001], [-3.239, 14.851, 24.001], [-4.534, 12.259, 24.001], [-5.83, 9.668, 24.001], [-6.262, 14.419, 24.001], [-7.558, 11.827, 24.001], [-7.99, 16.578, 24.001], [-9.285, 13.987, 24.001], [-10.581, 11.395, 24.001], [-11.013, 16.146, 24.001], [-12.309, 13.555, 24.001], [-4.39, 10.676, 26.354], [-0.071, 13.699, 26.354], [-1.367, 11.107, 26.354], [-6.118, 12.835, 26.354], [-7.414, 10.244, 26.354], [-3.095, 13.267, 26.354], [-9.141, 12.403, 26.354], [-4.822, 15.426, 26.354], [-10.869, 14.563, 26.354], [-12.165, 11.971, 26.354], [-7.846, 14.994, 26.354], [-13.892, 14.131, 26.354], [-9.573, 17.154, 26.354]]}, "run_times": ["search of a film's placings with PET-MAD (124 atoms): 113 s on 16 vCPUs (Intel Xeon).", "r²SCAN+rVV10 relaxation of a slab, 5 runs (52 to 124 atoms): 72 to 338 s each on 16 vCPUs (AMD EPYC, Intel Xeon).", "r²SCAN+rVV10 levels of a slab (124 atoms): 114 s on 16 vCPUs (AMD EPYC)."]}